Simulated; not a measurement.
{"formula": "Mg12Ag6Al", "space_group": "R-3", "property": "electric field gradients and quadrupole couplings", "method": {"name": "r²SCAN", "program": "dft", "known_error": "In our tests on 74 crystals, 83 quadrupole couplings of various elements lay typically 10% from the measured ones, and within 25% four times in five, though small ones can be far off."}, "notes": ["The gradients are for atoms at rest. Vzz is the tensor's principal value of largest size. A coupling is the size of eQVzz/h, for the isotope's tabulated quadrupole moment Q (Stone, IAEA, INDC(NDS)-0833, 2021). A site's number counts its element's sites in the structure's order."], "caution": "Some of these results are doubtful; see the notes after them.", "values": {"sites": {"Mg1": {"Vzz_1e21_V_per_m2": -0.3, "asymmetry": 0.28, "isotope": "25Mg", "quadrupole_coupling_size_MHz": 1.46, "highest_NQR_line_MHz": 0.431}, "Mg2": {"Vzz_1e21_V_per_m2": 0.27, "asymmetry": 0.47, "isotope": "25Mg", "quadrupole_coupling_size_MHz": 1.3, "highest_NQR_line_MHz": 0.376}, "Ag": {"Vzz_1e21_V_per_m2": null}, "Al": {"Vzz_1e21_V_per_m2": 0.62, "asymmetry": 0.0, "Vzz_axis": "along c", "isotope": "27Al", "quadrupole_coupling_size_MHz": 2.2, "highest_NQR_line_MHz": 0.66}}}, "structure": {"cell": {"a": 13.034, "c": 7.424}, "sites": [["Mg", "18f", 0.008, 0.1395, 0.663], ["Mg", "18f", 0.0655, 0.5602, 0.6736], ["Ag", "18f", 0.0303, 0.2784, 0.3296], ["Al", "3a", 0, 0, 0]], "relaxed_in": "r²SCAN", "starting_structure": "a calculated one from the Alexandria database"}, "ground_state": {"method": "r²SCAN", "program": "dft", "energy_above_hull_meV_per_atom": 74, "magnetic_order": "none"}, "notes_on_the_results": {"notes": ["In 10²¹ V/m², Vzz comes out as −1.12 (asymmetry 0.41) at Ag. That isn't given as a value, since it changes much with the k-points.", "At Al, a coarser mesh of k-points changes the gradient by 13%.", "By Löwdin's projections, Al's p orbital along the axis of Vzz holds 1.18 electrons, and the two across it 1.25 each on average. These counts move charge from anions to cations, so they compare only between sites with like neighbours, and to about 0.03 electron. In our tests an imbalance of under 0.2 electron followed the gradient poorly.", "At Mg1 and Mg2, a coarser mesh of k-points may change the gradient by up to a quarter, or by 0.04 × 10²¹ V/m² where it is small."]}, "run_times": {"this_property": ["r²SCAN single point with electric field gradients, 2 runs (19 atoms): 6 s (256 k-points) and 30 s (500 k-points) on 16 vCPUs.", "r²SCAN single point (19 atoms, 256 k-points): 26 s on 16 vCPUs (Intel Xeon).", "Together these used 17 vCPU-minutes."]}}